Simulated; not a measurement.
{"film": "amorphous In–Ga–Zn oxide (In:Ga:Zn = 5:1:3)", "defect": "one added H", "method": "Plane-wave PAW DFT in VASP 6.6.1, with the potentials In_d, Ga_d_GW, Zn, O and H, at 450 eV, in a periodic amorphous cell of about 72 metal atoms, made self-consistent at the one k-point (¼, ¼, ¼). Each run begins with a rough one in PBEsol, which in a charged cell gives a BRMIX warning, as it starts from neutral atoms. Every run is a single point at a structure that r²SCAN relaxed in our DFT code, in a cell that a learned potential had quenched. A defect's structure is a minimum from a search about one site. It needn't be the lowest there, nor its charge the stable one. The cell has one defect for about 100 O, and a uniform background cancels any charge. Its O are matched to the perfect film's by the least movement, which also names any vacant site, and a distance from the defect is from the nearest of that site and its H. The O K edge is the absorption of X-rays by one O's 1s electron, in the dipole approximation, as the mean of three polarisations. The cell is made self-consistent, without spin, with a whole 1s electron or half of one taken from that O and from the cell, in the meta-GGA r²SCAN or LAK. With that density held, the empty levels are found at four special k-points. A line's energy is its level, plus the cost in total energy of the whole hole in the same functional, plus one constant for each method, which puts crystalline ZnO's highest peak at 537.6 eV, the median of seven published spectra, which span 1.1 eV. Lines are Gaussians, 1 eV wide at half height, and there are no vibrations or excitations of a second electron. Everything is for 528 to 548 eV. The edge is where the cross-section first reaches 0.25 Mb, the mean energy is weighted by it, and a peak is a maximum that stands out by 3% of the highest. An initial-state shift is the depth of r²SCAN's 1s level with no hole, less the mean in the perfect cell. For that, the levels of the half of the atoms that lie furthest from the defect are aligned with the perfect cell's. The O is the hydroxyl's, or at a vacancy the one within 4 Å whose level the vacancy changes most, up or down. It's compared with the O at the same site of the perfect film. A film's spectrum would be the mean over all its O. The initial-state shifts aren't corrected for the charged defect's periodic images or background. In, Ga and Zn count as bonded to O within 2.65, 2.35 and 2.5 Å, and to H within 2.45, 2.2 and 2.25, and H to O within 1.3.", "film's_making": "The film is modelled by 6 cubic, periodic and stoichiometric cells of 168 atoms, with no surface and no hydrogen of their own. A learned potential cooled each from a melt, at 10 K/ps from 1,900 to 700 K, at no pressure. 2 more of this film's cells were dropped for beginning to crystallise. r²SCAN relaxed the cells to zero pressure, though a cube keeps a shear stress of about 1 GPa, and aged them: it put a vacancy (neutral, and +2) or a proton at each O, or a hydride beside each metal atom, relaxed, undid that and relaxed again, and kept any form that was over 0.04 eV lower with no O–O or metal–metal bond. A wider search can still find lower ones. A sputtered or ALD film isn't made so, and its structure may differ.", "known_errors": "At three sites in r²SCAN with a whole hole, a 3×3×3 mesh in place of the four k-points changed the cross-section by 1% on average, and moved the edge and peaks by at most 0.1 eV, though a faint peak can come or go. No larger cell was tried, and no second code has repeated a spectrum.", "lab_check": "Six measured peaks of crystalline β-Ga₂O₃, In₂O₃ and Mg(OH)₂ were compared with our nearest ones. On the scale that we had fixed beforehand, from the highest peaks of ZnO and MgO, r²SCAN's with a whole hole were 1.0 eV off on average, or 30% of the peaks' spacing, which misses our bar of 15%. That matched different peaks of MgO, so after seeing the spectra we set the scale here on ZnO alone. On it the miss is 0.5 eV (15%) with a whole hole in either functional, which is no fresh test. Half a hole does as well on the oxides, but gives no separate first peak in the hydroxide. The heights weren't checked, and we found no measured spectrum of a film like these or of a defect.", "series": "O K edges: added H atoms in amorphous In–Ga–Zn oxide (In:Ga:Zn = 5:1:3)", "cell": {"name": "cell 2, site 94", "atoms_with_no_defect": "In40 Ga8 Zn24 O96", "side_Å": 12.97, "film's_density_g/cm³": 6.31}, "charge": "+1", "hydrogen_is": "a hydroxyl", "atoms_within_4_Å_of_the_defect_or_described_below,_by_their_numbers_in_this_cell,_xyz_in_Å": "H 168: 0.00 0.00 0.00; O 94: -0.97 -0.26 0.08; O 114: 1.54 0.47 -0.50; In 4: -0.92 -2.34 0.27; In 6: -1.83 0.96 -1.47; O 137: 1.26 -2.23 0.68; O 165: -0.94 2.71 -0.49; In 29: 2.46 1.07 1.32; In 38: 1.10 2.35 -1.55; In 12: 2.66 -1.25 -0.81; O 141: -0.11 1.16 -2.83; O 81: 1.18 0.30 2.84; O 123: 1.80 2.99 0.47; O 87: -1.09 -2.32 2.47; In 8: 0.89 -1.74 3.01; Zn 71: 0.05 3.38 1.23; O 161: -2.56 -0.82 -2.49; O 103: -1.01 -3.03 -1.87; O 154: 3.70 -0.62 1.01; O 166: -3.80 0.82 -0.41; Zn 62: -2.47 -0.98 2.95", "O": "atom 94", "is": "a hydroxyl's O", "neighbours_(and_how_many_O_each_metal_has)": "In at 2.09 Å (6 O), In at 2.15 Å (6 O); H at 1.002 Å", "from_the_defect_Å": 1.0, "in_the_perfect_film": "In at 2.07 Å (6 O), Zn at 2.15 Å (5 O), In at 2.23 Å (6 O), In at 2.34 Å (6 O)", "moved_from_there_Å": 0.96, "initial-state_shift_in_r²SCAN_eV": 0.16, "of_which_the_change_from_the_perfect_film_eV": 0.38, "absorption_in_the_perfect_film": {"cross-section_in_Mb_at_every_0.5_eV_from_528_eV": {"r²SCAN, whole hole": "0.00 0.00 0.00 0.01 0.03 0.09 0.19 0.37 0.69 0.94 0.89 0.78 0.79 0.77 0.71 0.66 0.62 0.65 0.66 0.63 0.63 0.67 0.67 0.61 0.63 0.59 0.46 0.37 0.32 0.28 0.25 0.24 0.24 0.26 0.28 0.31 0.33 0.33 0.34 0.37 0.40", "r²SCAN, half a hole": "0.00 0.00 0.01 0.03 0.07 0.14 0.23 0.41 0.70 0.93 0.94 0.91 0.86 0.86 0.85 0.79 0.79 0.81 0.77 0.73 0.78 0.86 0.83 0.82 0.82 0.71 0.59 0.50 0.40 0.33 0.30 0.28 0.30 0.32 0.34 0.36 0.36 0.35 0.37 0.42 0.43", "LAK, whole hole": "0.00 0.00 0.00 0.01 0.04 0.10 0.21 0.39 0.71 0.92 0.86 0.79 0.82 0.76 0.68 0.63 0.61 0.63 0.62 0.59 0.59 0.64 0.63 0.57 0.58 0.56 0.44 0.36 0.32 0.28 0.25 0.24 0.25 0.27 0.29 0.30 0.33 0.33 0.34 0.37 0.39"}, "peaks_in_eV_(and_Mb)": {"r²SCAN, whole hole": "532.6 (0.95), 536.8 (0.66), 538.7 (0.68)", "r²SCAN, half a hole": "532.7 (0.95), 536.4 (0.82), 538.6 (0.86)", "LAK, whole hole": "532.6 (0.92), 538.7 (0.65)"}, "edge_eV": {"r²SCAN, whole hole": 531.21, "r²SCAN, half a hole": 531.08, "LAK, whole hole": 531.15}, "mean_energy_eV": {"r²SCAN, whole hole": 537.96, "r²SCAN, half a hole": 538.04, "LAK, whole hole": 537.93}}, "absorption_with_the_defect": {"cross-section_in_Mb_at_every_0.5_eV_from_528_eV": {"r²SCAN, whole hole": "0.00 0.00 0.00 0.00 0.00 0.00 0.01 0.03 0.09 0.17 0.29 0.45 0.55 0.60 0.66 0.58 0.50 0.66 0.93 1.06 1.03 1.03 1.12 1.22 1.22 1.04 0.81 0.67 0.54 0.45 0.40 0.34 0.30 0.27 0.25 0.26 0.28 0.27 0.26 0.26 0.27", "r²SCAN, half a hole": "0.00 0.00 0.00 0.00 0.00 0.01 0.03 0.07 0.12 0.19 0.29 0.40 0.51 0.68 0.70 0.57 0.47 0.49 0.59 0.70 0.77 0.83 0.89 0.96 1.21 1.51 1.59 1.36 1.04 0.82 0.64 0.50 0.42 0.35 0.33 0.33 0.32 0.31 0.30 0.31 0.32", "LAK, whole hole": "0.00 0.00 0.00 0.00 0.00 0.00 0.01 0.03 0.08 0.15 0.26 0.42 0.54 0.59 0.69 0.67 0.55 0.64 0.92 1.07 1.01 0.99 1.08 1.18 1.17 0.99 0.78 0.66 0.55 0.45 0.40 0.35 0.30 0.27 0.25 0.26 0.27 0.27 0.25 0.26 0.27"}, "peaks_in_eV_(and_Mb)": {"r²SCAN, whole hole": "535.0 (0.66), 537.5 (1.06), 539.7 (1.24)", "r²SCAN, half a hole": "534.8 (0.72), 540.8 (1.60)", "LAK, whole hole": "535.2 (0.71), 537.5 (1.07), 539.7 (1.19)"}, "edge_eV": {"r²SCAN, whole hole": 532.85, "r²SCAN, half a hole": 532.8, "LAK, whole hole": 532.96}, "mean_energy_eV": {"r²SCAN, whole hole": 539.22, "r²SCAN, half a hole": 539.82, "LAK, whole hole": 539.22}}, "change_from_the_perfect_film_eV": {"edge": {"r²SCAN, whole hole": 1.64, "r²SCAN, half a hole": 1.71, "LAK, whole hole": 1.8}, "mean energy": {"r²SCAN, whole hole": 1.26, "r²SCAN, half a hole": 1.79, "LAK, whole hole": 1.29}}, "run_times": ["r²SCAN ground state, with core levels and field gradients, in VASP, 2 runs (168 to 169 atoms): 589 to 593 s each on 16 vCPUs (Intel Xeon).", "r²SCAN single point with a core hole, and its absorption at that density, in VASP, 2 runs (168 to 169 atoms): 1,470 to 3,295 s each on 16 vCPUs (AMD EPYC, Intel Xeon).", "r²SCAN single point with half a core hole, and its absorption at that density, in VASP, 2 runs (168 to 169 atoms): 1,440 to 1,471 s each on 16 vCPUs (AMD EPYC, Intel Xeon).", "LAK single point with a core hole, and its absorption at that density, in VASP, 2 runs (168 to 169 atoms): 1,841 to 2,194 s each on 16 vCPUs (Intel Xeon).", "LAK ground state, with core levels and field gradients, in VASP, 2 runs (168 to 169 atoms): 585 to 1,091 s each on 16 vCPUs (AMD EPYC, Intel Xeon)."]}